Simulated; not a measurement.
{"formula": "ScRu2IrC", "space_group": "P4/mmm", "property": "plasma frequency and Fermi velocity", "method": {"name": "r²SCAN", "program": "The DFT code and BoltzTraP2 26.3.1", "known_error": "In our tests on 28 metals, its plasma frequencies missed the measured ones by 13% in the median and were mostly too high, most of all in the magnets Fe and FeSn, at 1.7 and 2.6 times the measured."}, "notes": ["BoltzTraP2 interpolated the bands from 270 irreducible k-points. The sums over the Fermi surface are at 300 K, without spin–orbit coupling. The plasma frequency is Drude's, unscreened. All electrons are taken to have one mean free path λ, which isn't calculated. Correlations that make electrons heavier are left out."], "structure": {"cell": {"a": 4.082, "c": 4.029}, "sites": [["Sc", "1a", 0, 0, 0], ["Ru", "2e", 0, 0.5, 0.5], ["Ir", "1c", 0.5, 0.5, 0], ["C", "1d", 0.5, 0.5, 0.5]], "relaxed_in": "r²SCAN", "starting_structure": "a calculated one from the Alexandria database"}, "values": {"plasma_frequency_eV": 4.2, "rms_fermi_velocity_1e5_m_per_s": 5.6, "resistivity_times_mean_free_path_1e-16_ohm_m2": 15.9, "lowest_plasma_frequency_eV": 3.69, "highest_plasma_frequency_eV": 4.44, "resistivity_times_mean_free_path_along_best_axis_1e-16_ohm_m2": 14.5, "resistivity_times_mean_free_path_along_worst_axis_1e-16_ohm_m2": 19.6}, "ground_state": {"method": "r²SCAN", "program": "dft", "energy_above_hull_meV_per_atom": 68, "magnetic_order": "none"}, "notes_on_the_results": {"notes": ["The plasma frequency is 4.44 eV in the ab plane and 3.69 along c, with a root mean square of 4.20. On their own k-mesh, these sums have 0.29 states per eV and atom at the Fermi level.", "The resistivity times λ is 14.5 × 10⁻¹⁶ Ω m² in the ab plane and 19.6 along c, with a harmonic mean of 15.9."]}, "run_times": {"this_property": ["r²SCAN single point with band energies, 3 runs (5 atoms, 640 k-points): from 7 s (bands at 115 k-points) to 12 s (bands at 270 k-points) on 4 vCPUs (Intel Xeon), summing to 30 s.", "BoltzTraP2, band interpolation and Boltzmann transport, 2 runs (5 atoms, 4 bands): 5 s (115 irreducible k-points) and 7 s (270 irreducible k-points) on 4 vCPUs (AMD EPYC).", "Together these used 2.8 vCPU-minutes."]}}